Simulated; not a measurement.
{"material": "amorphous C₅₀Si₅₀ at 2.617 g/cm³", "family": "covalent amorphous films", "design": {"base": "C", "second": "Si", "second_percent": 50, "third": null, "third_percent": 0, "fourth": null, "fourth_percent": 0, "packing": 101}, "nominal_atomic_percent": {"C": 50.0, "Si": 50.0}, "method": "One cell of this glass, which learned potentials quenched from the melt and DFT then relaxed. One cell's values scatter about the glass's. Springs hindered gas molecules from forming while it was hot, and where there is Si they also hinder any O from bonding to C or H. The density is an input. So fast a quench leaves far more dangling bonds than a real film has, and the composition may really crystallise or unmix. VASP then calculated the cells in r²SCAN+rVV10 at one k-point, without spin. A cell counts as relaxed if no force is over 0.15 eV/Å. A learned potential proposes how the ions follow a strain or a field, and directions in which it slides are pinned. That can leave one cell's modulus a fifth too high. The moduli are Voigt's averages, an upper bound. Neighbours are counted within 0.4 Å of the sum of their covalent radii but not across four-membered rings, and their means are over the atoms other than hydrogen. The mean bond length averages each kind of bond's median, and leaves out bonds to hydrogen. The formation energy is from the elements' crystals and molecules, whose runs had their own cutoff and k-meshes, with no correction. The electrons' responses are plain r²SCAN's. The spectrum is of independent electrons on a finer mesh, with the empty bands raised by HSE06's shift. The index is at 633 nm, from ε∞ in a finite field, with that spectrum's dispersion. A defect's absorption can pull a cell's index below √ε∞.", "check_against_measurements": {"summary": "Against measurements on deposited films, at their measured densities, this method's mean error, and its root-mean-square error in a change, were: Young's modulus 15% high and 31% (9 cases, and 4 with no value); index 31% high and 76% (10 cases, and 7 with no value); dielectric constant κ 4% low and 23% (13 cases, and 1 with no value). Over amorphous materials of all sorts, they were 1% high and 2% for 50 bond lengths, and 1% high and 13% for 53 coordination numbers. The index did no better than predicting no change. No formation energy or thermal conductivity was compared.", "properties": {"Young's modulus": {"bar": "missed, with an error in a change of 31%, against a bar of 22% and 143% for predicting no change", "least_change_taken_as_resolved": "37%"}, "dielectric constant κ": {"bar": "missed, with an error in a change of 23%, against a bar of 15% and 40% for predicting no change", "least_change_taken_as_resolved": "27%"}, "mean bond length": {"bar": "missed, with an error in a change of 2.7% among films, against a bar of 2% and 22% for predicting no change", "least_change_taken_as_resolved": "4%"}, "mean coordination number": {"bar": "missed, with an error in a change of 13% (15% among films), against a bar of 10% and 69% for predicting no change", "least_change_taken_as_resolved": "17%"}}, "failed": {"refractive index": "an error in a change of 76%, against a bar of 3.5% and 18% for predicting no change"}}, "atoms_in_the_cell": {"C": 50, "Si": 50}, "density_g_per_cm3": 2.617, "youngs_modulus_gpa": 236.492, "mean_coordination": 3.9, "mean_bond_length_angstrom": 1.944, "formation_energy_ev_per_atom": 0.231, "pressure_gpa": -15.401, "static_dielectric_constant": 12.572, "refractive_index": 2.866, "bulk_modulus_gpa": 100.589, "shear_modulus_gpa": 106.705, "electronic_dielectric_constant": 7.668, "hse06_gap_between_levels_at_gamma_ev": 0.909, "failures": [], "structure_from_the_learned_potential": {"cubic_cell_side_angstrom": 10.835, "positions_angstrom": {"C": [[3.994, 9.344, 3.271], [10.518, 4.382, 7.812], [5.032, 2.258, 1.504], [6.535, 4.783, 0.42], [0.756, 4.548, 2.042], [3.348, 3.517, 3.913], [8.686, 9.889, 9.608], [3.816, 1.776, 6.266], [0.681, 10.803, 5.748], [9.852, 0.207, 1.533], [6.602, 10.621, 2.559], [6.487, 8.754, 7.8], [7.632, 6.587, 5.691], [1.752, 3.277, 9.807], [7.6, 4.26, 8.282], [6.962, 1.426, 7.081], [9.945, 8.443, 3.898], [5.686, 9.944, 5.47], [4.574, 7.036, 5.749], [0.649, 3.06, 5.159], [9.078, 7.04, 8.607], [9.144, 0.958, 4.697], [3.531, 0.072, 3.745], [9.541, 4.396, 10.61], [2.272, 6.964, 3.291], [6.028, 1.954, 4.384], [9.913, 1.543, 7.969], [0.463, 9.11, 8.329], [8.662, 5.879, 2.473], [1.306, 9.753, 2.438], [8.013, 2.739, 2.277], [7.592, 1.895, 10.271], [3.501, 9.375, 7.89], [5.998, 4.83, 3.449], [4.393, 5.527, 8.926], [7.261, 8.124, 0.275], [1.997, 8.685, 5.376], [2.867, 8.259, 0.016], [10.465, 7.734, 0.559], [1.498, 6.539, 9.005], [4.954, 2.812, 9.117], [3.375, 4.897, 1.048], [5.462, 10.365, 10.332], [8.436, 3.834, 5.236], [6.667, 7.669, 3.244], [5.525, 4.19, 6.332], [8.793, 9.569, 6.642], [2.741, 4.366, 7.065], [0.277, 6.294, 6.096], [1.788, 2.036, 1.935]], "Si": [[5.592, 1.581, 10.453], [3.903, 9.412, 9.672], [0.839, 0.513, 1.687], [9.777, 10.024, 5.138], [7.854, 4.314, 3.373], [7.036, 10.327, 6.72], [5.875, 9.361, 3.614], [1.104, 8.046, 10.009], [3.268, 3.719, 8.849], [8.056, 2.232, 8.394], [5.152, 3.621, 4.549], [8.004, 3.471, 0.483], [9.764, 10.322, 8.168], [9.125, 5.134, 8.898], [6.82, 9.273, 9.49], [1.267, 5.357, 7.561], [6.679, 9.865, 0.972], [1.896, 3.604, 0.749], [10.767, 7.354, 7.826], [10.158, 5.565, 1.257], [1.814, 9.542, 7.041], [2.458, 5.196, 2.688], [3.133, 6.282, 10.103], [7.107, 6.675, 1.503], [4.915, 8.736, 6.799], [4.711, 0.696, 5.09], [10.424, 9.06, 2.093], [1.85, 10.269, 4.348], [8.476, 0.302, 0.147], [2.587, 3.082, 5.64], [5.248, 2.434, 7.244], [7.669, 1.983, 5.339], [5.155, 4.252, 1.559], [8.97, 8.115, 10.258], [10.579, 1.555, 5.964], [0.79, 7.461, 4.659], [0.059, 3.11, 9.104], [3.378, 7.858, 4.547], [0.49, 2.976, 3.15], [2.721, 8.55, 2.045], [10.272, 4.4, 5.931], [7.328, 4.764, 6.437], [8.441, 7.216, 3.899], [6.434, 1.607, 2.624], [9.406, 1.603, 2.899], [3.481, 1.851, 2.693], [4.28, 5.461, 6.963], [5.955, 4.517, 9.438], [7.995, 7.824, 7.112], [6.034, 6.495, 4.561]]}}, "structure_relaxed_by_dft": {"cubic_cell_side_angstrom": 10.835, "positions_angstrom": {"C": [[4.038, 9.361, 3.252], [10.513, 4.376, 7.81], [5.019, 2.276, 1.49], [6.545, 4.803, 0.43], [0.77, 4.561, 2.049], [3.356, 3.526, 3.896], [8.619, 9.9, 9.706], [3.813, 1.766, 6.272], [0.693, 10.8, 5.77], [9.86, 0.214, 1.546], [6.678, 10.637, 2.384], [6.487, 8.761, 7.78], [7.649, 6.591, 5.687], [1.75, 3.248, 9.798], [7.604, 4.245, 8.297], [6.966, 1.428, 7.082], [9.956, 8.438, 3.917], [5.736, 9.958, 5.435], [4.588, 7.042, 5.752], [0.657, 3.068, 5.157], [9.061, 7.045, 8.636], [9.156, 0.948, 4.7], [3.557, 0.069, 3.733], [9.542, 4.406, 10.627], [2.285, 6.972, 3.288], [6.04, 1.94, 4.355], [9.917, 1.54, 7.998], [0.445, 9.125, 8.369], [8.668, 5.862, 2.474], [1.317, 9.763, 2.448], [8.009, 2.746, 2.283], [7.59, 1.877, 10.324], [3.499, 9.379, 7.853], [5.993, 4.847, 3.454], [4.392, 5.524, 8.926], [7.157, 8.084, 0.253], [2.001, 8.686, 5.379], [2.841, 8.271, 0.024], [10.452, 7.749, 0.581], [1.494, 6.554, 8.99], [4.97, 2.812, 9.121], [3.373, 4.922, 1.022], [5.425, 10.344, 10.316], [8.44, 3.828, 5.232], [6.689, 7.666, 3.222], [5.543, 4.186, 6.333], [8.807, 9.579, 6.679], [2.749, 4.364, 7.058], [0.266, 6.289, 6.1], [1.794, 2.043, 1.923]], "Si": [[5.574, 1.6, 10.472], [3.849, 9.392, 9.636], [0.863, 0.515, 1.686], [9.8, 10.016, 5.161], [7.85, 4.319, 3.388], [7.053, 10.344, 6.713], [5.93, 9.373, 3.593], [1.088, 8.041, 10.021], [3.272, 3.715, 8.846], [8.052, 2.238, 8.396], [5.157, 3.618, 4.554], [8.011, 3.496, 0.509], [9.746, 10.336, 8.207], [9.132, 5.126, 8.907], [6.79, 9.253, 9.469], [1.264, 5.35, 7.554], [6.358, 9.659, 0.965], [1.896, 3.608, 0.739], [10.777, 7.355, 7.87], [10.164, 5.562, 1.269], [1.787, 9.557, 7.036], [2.482, 5.195, 2.682], [3.119, 6.276, 10.098], [7.091, 6.588, 1.485], [4.925, 8.747, 6.762], [4.726, 0.707, 5.085], [10.443, 9.046, 2.117], [1.866, 10.272, 4.356], [8.584, 0.385, 0.168], [2.599, 3.079, 5.637], [5.247, 2.441, 7.241], [7.673, 1.981, 5.337], [5.137, 4.271, 1.548], [8.939, 8.105, 10.301], [10.593, 1.562, 5.956], [0.8, 7.46, 4.659], [0.068, 3.062, 9.061], [3.389, 7.854, 4.548], [0.508, 2.997, 3.148], [2.727, 8.553, 2.043], [10.27, 4.403, 5.925], [7.341, 4.763, 6.442], [8.461, 7.204, 3.896], [6.429, 1.648, 2.579], [9.42, 1.641, 2.921], [3.482, 1.867, 2.698], [4.287, 5.458, 6.966], [5.957, 4.514, 9.439], [8.012, 7.834, 7.127], [6.049, 6.515, 4.576]]}}, "run_times": ["melt and quenches on learned NEPs in LAMMPS, and an anneal on PET-MAD-S 1.6, 6 runs (100 atoms): 2,652 to 6,250 s each on 4 vCPUs (AMD EPYC, Intel Xeon).", "r²SCAN+rVV10 relaxation in VASP, 6 runs (100 atoms): 205 to 890 s each on 16 vCPUs (AMD EPYC, Intel Xeon).", "r²SCAN response to a field in VASP, 3 runs (100 atoms): 686 to 923 s each on 16 vCPUs (AMD EPYC, Intel Xeon).", "r²SCAN+rVV10 force constants in VASP, 3 runs (100 atoms): 336 to 644 s each on 16 vCPUs (AMD EPYC, Intel Xeon).", "r²SCAN+rVV10 elastic constants in VASP, 6 runs (100 atoms): 518 to 1,117 s each on 16 vCPUs (AMD EPYC, Intel Xeon).", "HSE06 levels in VASP, 4 runs (100 atoms): 75 to 1,003 s each on 16 vCPUs (AMD EPYC, Intel Xeon).", "r²SCAN optical spectrum in VASP, 4 runs (100 atoms): 268 to 533 s each on 16 vCPUs (AMD EPYC, Intel Xeon).", "r²SCAN response to a field in VASP, with no result: 80 s on 16 vCPUs (AMD EPYC)."]}